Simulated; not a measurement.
{"formula": "Sr2DyRuO6", "space_group": "P2_1/c", "property": "effective masses", "method": {"name": "r²SCAN without spin–orbit coupling or phonons, as the bare bands' conductivity masses, averaged over each edge's carriers at 300 K", "program": "Our DFT code and BoltzTraP2 26.3.1", "known_error": "We have no test on magnets or on bands as narrow as its holes', whose masses depend strongly on the functional, and whose real carriers often hop as small polarons."}, "notes": ["A carrier's mass is the harmonic mean over directions.", "The distance to the next band is the least at one k-point, among the states within 0.1 eV of the edge.", "Real 4f levels, which are left out, can lie within the gap, and then take the place of a band edge.", "The moments are held in their order, which a real crystal may have lost at 300 K. Another order, even of nearly the same energy, can halve or double a heavy mass.", "Values are capped at 50 mₑ. A heavier mass is only rough, and the interpolation's noise can make it far too light.", "Coordinates of k are in the reciprocal axes of the conventional cell.", "The remaining notes are on the crystal's structure and ground state.", "Dy is calculated as trivalent, with its 4f electrons held in the core, so their moment and levels are left out. Its PAW file is pslibrary's, regenerated with an added f projector that was set by agreement with VASP.", "r²SCAN can choose the wrong magnetic order, or give one to a crystal that really has none."], "caution": "Some of these results are doubtful; see the notes after them.", "values": {"electron_mass_mₑ": 0.99, "electron_masses_by_direction_mₑ": {"along b": 0.61, "along a": 0.73, "normal to the ab plane": "over 50"}, "electron_density_of_states_mass_mₑ": 1.9, "effective_density_of_conduction_states_at_300_K_per_cm3": 6.7e+19, "conduction_bottom_at": "zone-boundary point k = (0, 0, 0.5)", "distance_to_the_next_conduction_band_of_its_spin_eV": 0.35, "hole_mass_mₑ": 3.6, "hole_masses_by_direction_mₑ": {"along b": 2.2, "along a": 2.6, "normal to the ab plane": "over 50"}, "hole_density_of_states_mass_mₑ": 4.9, "effective_density_of_valence_states_at_300_K_per_cm3": 2.7e+20, "valence_top_at": "zone-boundary point k = (0.5, 0.5, 0)", "distance_to_the_next_valence_band_of_its_spin_eV": 0.14}, "structure": {"cell": {"a": 5.767, "b": 5.808, "c": 9.972, "beta": 124.99}, "sites": [["Sr", "4e", 0.2583, 0.0336, 0.7508], ["Dy", "2a", 0, 0, 0], ["Ru", "2d", 0.5, 0, 0.5], ["O", "4e", 0.1945, 0.0174, 0.2667], ["O", "4e", 0.2693, 0.6998, 0.0375], ["O", "4e", 0.3423, 0.2301, 0.0392]], "relaxed_in": "r²SCAN", "starting_structure": "a calculated one from the Materials Project"}, "ground_state": {"method": "r²SCAN", "program": "our DFT code", "energy_above_hull_meV_per_atom": 0, "magnetic_order_without_4f_moments": "antiferromagnetic"}, "notes_on_the_results": {"notes": ["Electrons, whose edge lies at the zone-boundary point k = (0, 0, 0.5): 0.61 mₑ along b, 0.73 along a and 170 normal to the ab plane, with a harmonic mean of 0.99. Their density-of-states mass, with all bands and valleys, is 1.92 mₑ. At the edge's own wavevector, the next band of its spin lies 0.57 eV higher. Among the states within 0.1 eV of the edge, that vertical distance falls to about 0.35 eV.", "Holes, whose edge lies at the zone-boundary point k = (0.5, 0.5, 0): 2.25 mₑ along b, 2.62 along a and 130 normal to the ab plane, with a harmonic mean of 3.60. Their density-of-states mass, with all bands and valleys, is 4.93 mₑ. At the edge's own wavevector, the next band of its spin lies 0.26 eV lower. Among the states within 0.1 eV of the edge, that vertical distance falls to about 0.14 eV.", "The gap of these bands, 1.10 eV, is well under HSE06's, 2.38, so their edges may be other states than the real ones, or have other shapes.", "The remaining notes are on the crystal's structure and ground state.", "Without a U, the gap in r²SCAN of a compound with moments on an open d shell can be several times too narrow.", "The ground state leaves out spin–orbit coupling, which is strong on Ru, and can change or remove the moments, and with them the order and any gap."]}, "run_times": {"this_property": ["Our DFT code, r²SCAN single point with band energies, 5 runs (20 atoms, 150 k-points, spin-polarised): from 37 s (bands at 101 k-points) to 51 s (bands at 320 k-points) on 16 vCPUs (AMD EPYC), summing to 3.7 min.", "BoltzTraP2, band interpolation and Boltzmann transport (20 atoms, 10 bands, 633 irreducible k-points): 11 s on 4 vCPUs (AMD EPYC).", "Together these used 60 vCPU-minutes."]}}